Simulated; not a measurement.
{"formula": "CoCr2Se3S", "space_group": "Cm", "property": "piezoelectric response", "method": {"name": "r²SCAN, from the Berry phases and stresses of strained cells, the Born charges and the vibrations at Γ, at 0 K, with those charges from Berry phases, and with the electronic permittivity in HSE06, in its magnetic order", "program": "dft", "known_error": "In our tests of r²SCAN on three crystals like wurtzite, d₃₃ was 2 to 20% from the measured one, and a soft crystal's coefficients, or those whose electrons' and atoms' parts largely cancel, can be much further off; none of those tests was on a magnet."}, "notes": ["Perturbation theory here doesn't take r²SCAN with spin, so the electronic permittivity, on which k² and g rest in part, is HSE06's. In our tests HSE06's electronic permittivity was 5% below the measured one in MnO, and 7 to 25% below PBEsol+U's in four oxides.", "The coefficients are the independent ones of one domain, in Voigt's notation, with x along a and y in the plane of a and b. e is for a held strain, and d for a free crystal. Both change sign in the inverted crystal.", "The remaining notes are on the crystal's structure and ground state.", "r²SCAN's large moments can open a gap in a chalcogenide or pnictide of Fe, Co or Ni that is really a metal, as FeSe is, though a real gap may also be over twice as wide.", "r²SCAN can choose the wrong magnetic order, or give one to a crystal that really has none."], "structure": {"cell": {"a": 13.128, "b": 3.608, "c": 6.187, "beta": 118.71}, "sites": [["Co", "2a", 0, 0, 0], ["Cr", "2a", 0.2511, 0, 0.2605], ["Cr", "2a", 0.7366, 0, 0.6968], ["Se", "2a", 0.361, 0, 0.0139], ["Se", "2a", 0.6276, 0, 0.9507], ["Se", "2a", 0.8776, 0, 0.5347], ["S", "2a", 0.1249, 0, 0.4349]], "relaxed_in": "r²SCAN", "starting_structure": "a calculated one from the Materials Project"}, "values": {"largest_longitudinal_e_C_per_m2": 0.14, "largest_longitudinal_d_pC_per_N": 1.6, "largest_shear_d_pC_per_N": 2.1, "size_of_hydrostatic_d_pC_per_N": 0.3, "largest_longitudinal_g_mV_m_per_N": 10.6, "largest_thickness_coupling_k2_percent": 0.1, "largest_shear_thickness_coupling_k2_percent": 0.1, "largest_clamped_film_e31f_C_per_m2": 0.12, "largest_harvesting_figure_GPa": 0.1, "e_C_per_m2": {"e11": 0.0, "e12": -0.07, "e13": 0.07, "e15": 0.08, "e24": 0.01, "e26": 0.02, "e31": 0.03, "e32": 0.01, "e33": 0.03, "e35": 0.06}, "d_pC_per_N": {"d11": 0.0, "d12": -0.9, "d13": 0.8, "d15": 1.7, "d24": 0.1, "d26": 0.6, "d31": 0.4, "d32": -0.2, "d33": 0.1, "d35": 1.3}, "elastic_constants_GPa": {"C11": 105, "C12": 27.2, "C13": 39.5, "C22": 145, "C23": 53.8, "C33": 130, "C44": 61.5, "C55": 48.6, "C66": 30.0, "C15": -5.2, "C25": 12.8, "C35": 3.7, "C46": 2.8}}, "ground_state": {"method": "r²SCAN", "program": "dft", "energy_above_hull_meV_per_atom": 43, "magnetic_order": "antiferromagnetic"}, "notes_on_the_results": {"notes": ["The longitudinal e is largest in size along (x, y, z) = (0.67, 0.00, 0.74), at +0.14 C/m². Of that, −0.01 comes from the electrons with the atoms held, and +0.15 from the atoms' shifts, to which the vibration at 140 cm⁻¹ (50% Co, 38% Se and 11% Cr, by kinetic energy) gives +0.18.", "A plate's most nearly longitudinal thickness vibration has a coupling k² of up to 0.1%, with the plate's normal along (x, y, z) = (0.74, 0.00, 0.67). Along it, the static permittivity with the cell held is 16.6, and the stiffness against stretching is 124 GPa. A shear thickness vibration's k² is up to 0.1%, with the normal along (x, y, z) = (0.99, 0.00, 0.17). Its motion is along (x, y, z) = (−0.19, 0.00, 0.98), with an e of 0.09 C/m² in size and a stiffness at zero field of 50.4 GPa. The static permittivity along that normal is 14.8.", "In a film that its substrate holds in the plane, the transverse coefficient e₃₁,f, which is the charge on its faces for a stretch in the plane, is up to 0.12 C/m² in size, with the film's normal along (x, y, z) = (0.89, 0.00, 0.45). With that normal, e₃₁,f is −0.12 C/m² for a stretch along (x, y, z) = (0.00, 1.00, 0.00), against −0.04 for one across that. Of the −0.12, −0.04 comes from the electrons with the atoms held, and −0.08 from the atoms' shifts, to which the vibration at 150 cm⁻¹ (52% Co and 45% Se, by kinetic energy) gives −0.05. The harvesting figure e₃₁,f²/ε is up to 0.10 GPa, with the normal along (x, y, z) = (0.91, 0.00, 0.41), where the film's relative permittivity is 15.8.", "In size, the largest longitudinal d is 1.6 pC/N, along (x, y, z) = (0.69, 0.00, 0.72). The largest voltage coefficient g of a plate with electrodes on its faces, which is d over the free crystal's permittivity, both along its normal, is 10.6 mV m/N, along (x, y, z) = (0.70, 0.00, 0.71). The largest shear coefficient of any cut is 2.1 pC/N in size, with the field along (x, y, z) = (0.97, 0.00, 0.24), and the shear in a plane that contains the field. The hydrostatic coefficient, which is the polarisation that an equal pressure on all sides gives, is 0.3 pC/N in size.", "For comparison, the crystal was relaxed again and calculated wholly in PBEsol, with a U of 3.32 eV on Co and 2.8 eV on Cr. Its volume there is 1.2% smaller. Its gap on the k-mesh is then 0.34 eV. That gives a largest longitudinal e of 0.14 C/m² and d of 1.6 pC/N. That relaxation, and any run in PBEsol with phonons or Berry phases, count in this record's times, but not in its values."]}, "run_times": {"this_property": ["r²SCAN finite-difference Γ-point phonons with their ground state (14 atoms, 160 k-points, spin-polarised): 18 min on 16 vCPUs (Intel Xeon).", "r²SCAN single point with Berry-phase polarisation, 15 runs (14 atoms, 10×10×10 k-mesh, spin-polarised): 2.9 to 7.9 min each on 16 vCPUs, summing to 74 min.", "r²SCAN single point with Berry-phase polarisation, 23 runs (14 atoms, spin-polarised): from 2.5 min (10×10×10 k-mesh) to 9.7 min (13×13×13 k-mesh) on 32 vCPUs, summing to 2.4 h.", "HSE06 single point (14 atoms, 36 k-points, spin-polarised): 2.1 min on 16 vCPUs (Intel Xeon).", "HSE06 DFPT permittivity and Born charges with their ground state (14 atoms, 36 k-points, further k-points of its own for the field's response, spin-polarised): 86 min on 32 vCPUs (Intel Xeon).", "PBEsol+U single point, 12 runs (14 atoms, spin-polarised): from 13 s (20 k-points, light settings) to 53 s (40 k-points) on 4 vCPUs (Intel Xeon), summing to 6.2 min.", "PBEsol+U single point (14 atoms, 160 k-points, spin-polarised): 12 s on 16 vCPUs (AMD EPYC).", "PBEsol+U search for the lowest filling of the orbitals, 2 runs (14 atoms, 15 k-points, spin-polarised, light settings): 31 to 87 s each on 4 vCPUs (Intel Xeon).", "PBEsol+U relaxation (14 atoms, 80 k-points, spin-polarised, 5 steps): 14 s on 16 vCPUs (AMD EPYC).", "PBEsol+U single point with band energies, 3 runs (14 atoms, 160 k-points, spin-polarised): from 24 s (bands at 15 k-points) to 36 s (bands at 38 k-points) on 16 vCPUs, summing to 92 s.", "PBEsol+U DFPT Γ-point phonons, permittivity and Born charges with their ground state (14 atoms, 160 k-points, 640-point k-mesh for the density and further k-points of its own for the field's response, spin-polarised): 8.8 min on 32 vCPUs (Intel Xeon).", "PBEsol+U single point with Berry-phase polarisation, 9 runs (14 atoms, 13×13×13 k-mesh, spin-polarised): 2.8 to 7.2 min each on 32 vCPUs (Intel Xeon), summing to 45 min.", "Together these used 176 vCPU-hours."]}}